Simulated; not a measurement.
{"material": "Zr₃Au on BP(110)", "family": "metallic compounds on III–V and II–VI semiconductors", "design": {"semiconductor": "BP", "face": "(110)", "contact": "Zr3Au"}, "name": "Zr₃Au on BP(110)", "semiconductor": "BP", "semiconductor_face": "(110)", "contact": "Zr3Au", "contact_structure": "relaxed from COD 1510331", "contact_space_group": "Pm-3n", "spin": "none, so any magnetic order is left out", "terminating_element": null, "segregated_element": null, "method": "Periodic cells of alternating semiconductor and contact, each with two interfaces and its own orientation of the contact, which takes the strain. The learned potential PET-MAD chose each cell's endings and arrangement. Our DFT code then relaxed all but the semiconductor's middle in r²SCAN (PAW, 480 eV). A barrier joins r²SCAN's Fermi level to the bulk's HSE06 band edges through the electrostatic potential in that middle, with spin–orbit coupling in the valence edge. It and the interface energy are means of the cell's two interfaces. The interface energy is against the bulk semiconductor and the strained contact, whose strain energy is the learned potential's, at the chemical potentials given, which are in the middle of any range that is left free, and against the pure element for any added atoms. That with no reservoir has each cell at the potentials that favour it least, of those that the two crystals allow. A relaxation has settled once its forces are under 0.12 eV/Å and the next step promises under 0.03 eV, or once they are under 0.35 eV/Å and two steps have gained under 0.03 eV.", "check_against_measurements": {"summary": "This method failed its comparison with measurements on such contacts. Against 47 published barriers of cleanly laid contacts on III–V crystals, nearly all pure metals and two on an antimony-covered face, it was 0.30 eV off (root mean square), and 0.19 eV too low on average. The difference between two contacts on one crystal was 0.22 eV off, which is worse than the 0.17 eV of predicting none, though the difference between two semiconductors under one metal did beat that. These compounds, the ordered alloys and interface energies are unchecked. So these values are this method's, and aren't known to be a real contact's.", "properties": {}}, "notes": ["with one cell, the barrier is that of the arrangement found, and another search could give a different one", "every interface is clean and at 0 K; the search lets the outer 3 to 4 Å of each crystal mix, which for a reactive metal can take up most or all of the contact, as that may be only 11 Å thick", "the search is short and can miss the lowest arrangement, and the barriers have no image lowering or band bending", "the k-mesh is shifted to leave out the zone's centre, so states at a band's very edge aren't sampled; a negative barrier means that the Fermi level lies in the band, and its size is rough", "VASP supplied the band edges' small steps from the k-mesh to the true extrema, and the spin–orbit shift"], "caution": "Some of these results are doubtful; see the notes after them.", "electron_barrier_eV": 1.44, "hole_barrier_eV": 0.51, "hse06_band_gap_eV": 1.95, "interface_energy_J_per_m2": 0.35, "interface_energy_with_no_reservoir_J_per_m2": 0.8, "values_are": "means over the cells", "cells_without_a_result": 0, "barrier_standard_error_eV": 0.14, "barrier_standard_error_is": "from the 0.14 eV by which such a contact's cells usually scatter", "chemical_potentials_against_the_elements_eV": {"B": -0.48, "P": -0.48, "Zr": -0.26, "Au": -0.77}, "cells": [{"contact_face": "(110)", "contact_strains_percent": [0.8, 0.8], "area_angstrom2": 43.6, "formula": "Au6B39P42Zr22", "electron_barrier_eV": 1.44, "hole_barrier_eV": 0.51, "interface_energy_J_per_m2": 0.35, "rough_electron_barriers_at_the_semiconductors_upper_and_lower_faces_from_the_field_in_its_middle_eV": [1.51, 1.37], "k_mesh": [6, 4, 1], "largest_force_eV_per_angstrom": 0.089, "relaxation_settled": true, "thickest_mixed_layer_angstrom": 0.3, "contact_atoms": 28, "contact_atoms_over_3.6_angstrom_from_the_semiconductors": 17, "structure_from_the_learned_potential": {"lattice_angstrom": [[3.205, 4.532, 0.0], [-6.409, 4.532, 0.0], [3.312, -1.723, 35.679]], "species": ["Au", "Au", "Zr", "Zr", "Zr", "Zr", "Zr", "P", "Zr", "P", "B", "B", "B", "P", "B", "P", "P", "P", "B", "P", "B", "P", "B", "B", "P", "B", "P", "B", "P", "B", "P", "B", "P", "B", "P", "B", "P", "B", "P", "B", "P", "B", "P", "B", "P", "B", "P", "B", "P", "B", "P", "B", "P", "B", "P", "B", "P", "B", "P", "B", "P", "B", "P", "B", "P", "B", "P", "B", "P", "B", "P", "B", "P", "B", "P", "P", "B", "P", "B", "P", "B", "B", "P", "P", "P", "B", "B", "P", "Zr", "P", "Zr", "Zr", "Zr", "Au", "Au", "Zr", "Zr", "Zr", "Zr", "Zr", "Zr", "Au", "Au", "Zr", "Zr", "Zr", "Zr", "Zr", "Zr"], "cartesian_positions_angstrom": [[0.926, 3.653, -13.986], [-3.975, 3.758, -13.93], [0.153, 0.872, -13.005], [-3.081, 6.553, -12.878], [0.088, 5.918, -12.356], [-1.58, 3.645, -12.218], [1.516, 3.308, -10.97], [-1.037, 1.468, -10.675], [-4.722, 4.451, -10.655], [-1.839, 5.771, -10.517], [-0.3, 4.59, -10.356], [-4.816, 6.76, -8.86], [-1.534, 2.262, -8.866], [-3.208, 3.322, -8.842], [-1.647, 6.749, -8.791], [-3.207, 7.924, -8.804], [-0.016, 3.476, -8.774], [-4.806, 5.666, -7.256], [-3.207, 4.495, -7.237], [-1.582, 1.146, -7.235], [-0.006, 0.009, -7.208], [-1.614, 5.639, -7.197], [0.024, 4.571, -7.172], [-1.61, 6.796, -5.609], [-3.211, 3.397, -5.613], [1.609, 2.266, -5.618], [-3.203, 7.937, -5.608], [-1.597, 2.276, -5.62], [0.01, 3.403, -5.602], [-3.205, 4.532, -4.006], [-1.602, 5.665, -4.006], [0.0, 0.0, -4.006], [-4.807, 5.665, -4.006], [0.0, 4.532, -4.006], [-1.602, 1.133, -4.006], [-1.602, 6.798, -2.403], [-3.205, 3.399, -2.403], [1.602, 2.266, -2.403], [-3.205, 7.931, -2.403], [-1.602, 2.266, -2.403], [0.0, 3.399, -2.403], [-3.205, 4.532, -0.801], [-1.602, 5.665, -0.801], [0.0, 0.0, -0.801], [-4.807, 5.665, -0.801], [0.0, 4.532, -0.801], [-1.602, 1.133, -0.801], [-1.602, 6.798, 0.801], [-3.205, 3.399, 0.801], [1.602, 2.266, 0.801], [-3.205, 7.931, 0.801], [-1.602, 2.266, 0.801], [0.0, 3.399, 0.801], [-3.205, 4.532, 2.403], [-1.602, 5.665, 2.403], [0.0, 0.0, 2.403], [-4.807, 5.665, 2.403], [0.0, 4.532, 2.403], [-1.602, 1.133, 2.403], [-1.602, 6.798, 4.006], [-3.205, 3.399, 4.006], [1.602, 2.266, 4.006], [-3.205, 7.931, 4.006], [-1.602, 2.266, 4.006], [0.0, 3.399, 4.006], [-3.212, 4.532, 5.614], [-1.603, 5.661, 5.622], [0.003, -0.004, 5.625], [-4.807, 5.666, 5.61], [-0.002, 4.531, 5.604], [-1.608, 1.13, 5.601], [-1.629, 2.284, 7.178], [-0.008, 3.38, 7.186], [1.604, 2.29, 7.195], [-3.221, 3.408, 7.229], [-3.191, 7.902, 7.236], [-1.594, 6.774, 7.248], [1.578, 5.675, 8.742], [-0.003, 0.056, 8.726], [-4.821, 5.708, 8.784], [0.025, 4.474, 8.78], [-3.239, 4.538, 8.844], [-1.578, 5.619, 8.871], [0.079, 3.47, 10.52], [-3.401, 3.576, 10.564], [1.009, 1.809, 10.582], [-1.256, 6.468, 10.608], [0.012, 0.077, 10.703], [-1.973, 1.587, 11.352], [-2.784, 6.544, 11.797], [-1.453, 4.468, 12.293], [-4.684, 4.715, 12.609], [1.736, 3.383, 12.641], [-0.638, 1.99, 13.981], [-2.176, 6.565, 14.184], [0.24, 4.8, 14.875], [-3.006, 3.608, 14.876], [-3.072, 8.824, 15.787], [-4.646, 6.511, 15.803], [-1.428, 5.941, 16.852], [-1.451, 2.545, 16.87], [-3.85, 4.266, 17.751], [0.979, 4.239, 17.778], [-3.029, 7.096, 18.77], [0.139, 1.444, 18.82], [0.161, 6.516, 19.77], [-1.416, 4.254, 19.742], [1.734, 3.706, 20.661], [-4.563, 4.802, 20.611]]}, "structure_relaxed_in_r2scan": {"lattice_angstrom": [[3.205, 4.532, 0.0], [-6.409, 4.532, 0.0], [3.287, -1.728, 35.621]], "species": ["Au", "Au", "Zr", "Zr", "Zr", "Zr", "Zr", "P", "Zr", "P", "B", "B", "B", "P", "B", "P", "P", "P", "B", "P", "B", "P", "B", "B", "P", "B", "P", "B", "P", "B", "P", "B", "P", "B", "P", "B", "P", "B", "P", "B", "P", "B", "P", "B", "P", "B", "P", "B", "P", "B", "P", "B", "P", "B", "P", "B", "P", "B", "P", "B", "P", "B", "P", "B", "P", "B", "P", "B", "P", "B", "P", "B", "P", "B", "P", "P", "B", "P", "B", "P", "B", "B", "P", "P", "P", "B", "B", "P", "Zr", "P", "Zr", "Zr", "Zr", "Au", "Au", "Zr", "Zr", "Zr", "Zr", "Zr", "Zr", "Au", "Au", "Zr", "Zr", "Zr", "Zr", "Zr", "Zr"], "cartesian_positions_angstrom": [[0.959, 3.728, -14.028], [-3.923, 3.802, -14.009], [0.213, 0.931, -13.009], [-3.015, 6.594, -12.887], [0.152, 5.997, -12.304], [-1.528, 3.703, -12.268], [1.57, 3.38, -10.959], [-0.945, 1.532, -10.682], [-4.711, 4.589, -10.654], [-1.812, 5.833, -10.515], [-0.329, 4.612, -10.365], [-4.799, 6.786, -8.851], [-1.523, 2.279, -8.859], [-3.208, 3.347, -8.846], [-1.632, 6.762, -8.757], [-3.184, 7.939, -8.777], [-0.023, 3.502, -8.766], [-4.802, 5.674, -7.242], [-3.209, 4.499, -7.221], [-1.583, 1.156, -7.233], [-0.0, 0.023, -7.198], [-1.618, 5.641, -7.191], [0.018, 4.579, -7.17], [-1.615, 6.797, -5.602], [-3.216, 3.397, -5.608], [1.608, 2.268, -5.613], [-3.206, 7.943, -5.607], [-1.6, 2.281, -5.616], [0.011, 3.406, -5.604], [-3.205, 4.532, -4.006], [-1.602, 5.665, -4.006], [0.0, 0.0, -4.006], [-4.807, 5.665, -4.006], [0.0, 4.532, -4.006], [-1.602, 1.133, -4.006], [-1.602, 6.798, -2.403], [-3.205, 3.399, -2.403], [1.602, 2.266, -2.403], [-3.205, 7.931, -2.403], [-1.602, 2.266, -2.403], [0.0, 3.399, -2.403], [-3.205, 4.532, -0.801], [-1.602, 5.665, -0.801], [0.0, 0.0, -0.801], [-4.807, 5.665, -0.801], [0.0, 4.532, -0.801], [-1.602, 1.133, -0.801], [-1.602, 6.798, 0.801], [-3.205, 3.399, 0.801], [1.602, 2.266, 0.801], [-3.205, 7.931, 0.801], [-1.602, 2.266, 0.801], [0.0, 3.399, 0.801], [-3.205, 4.532, 2.403], [-1.602, 5.665, 2.403], [0.0, 0.0, 2.403], [-4.807, 5.665, 2.403], [0.0, 4.532, 2.403], [-1.602, 1.133, 2.403], [-1.602, 6.798, 4.006], [-3.205, 3.399, 4.006], [1.602, 2.266, 4.006], [-3.205, 7.931, 4.006], [-1.602, 2.266, 4.006], [0.0, 3.399, 4.006], [-3.21, 4.535, 5.607], [-1.603, 5.666, 5.614], [0.005, 0.001, 5.623], [-4.8, 5.667, 5.605], [-0.005, 4.536, 5.59], [-1.609, 1.134, 5.607], [-1.626, 2.292, 7.178], [-0.003, 3.382, 7.162], [1.611, 2.302, 7.172], [-3.219, 3.418, 7.221], [-3.19, 7.92, 7.237], [-1.594, 6.789, 7.226], [1.581, 5.68, 8.751], [0.014, 0.074, 8.748], [-4.815, 5.738, 8.759], [0.032, 4.483, 8.736], [-3.236, 4.579, 8.819], [-1.558, 5.628, 8.828], [0.103, 3.503, 10.474], [-3.444, 3.625, 10.523], [1.055, 1.86, 10.554], [-1.234, 6.48, 10.546], [0.032, 0.153, 10.743], [-1.96, 1.701, 11.359], [-2.776, 6.571, 11.696], [-1.399, 4.554, 12.247], [-4.606, 4.798, 12.614], [1.802, 3.478, 12.62], [-0.579, 2.061, 13.976], [-2.124, 6.639, 14.099], [0.302, 4.838, 14.867], [-2.999, 3.666, 14.853], [-3.015, 8.899, 15.739], [-4.575, 6.562, 15.761], [-1.387, 5.993, 16.805], [-1.417, 2.61, 16.85], [-3.81, 4.321, 17.718], [1.004, 4.312, 17.762], [-3.005, 7.166, 18.68], [0.195, 1.493, 18.736], [0.191, 6.559, 19.732], [-1.364, 4.323, 19.72], [1.841, 3.716, 20.627], [-4.559, 4.864, 20.576]]}}], "notes_on_the_results": {"notes": ["in cell 1 the two interfaces together are rich in the semiconductor's anions, as the search could choose among a face's endings and add atoms; a real contact with fewer to draw on could have another barrier", "the search could add or remove atoms at the chemical potentials given, as if from a reservoir, and the interface energy includes what that gained; had the two crystals been their only source, with pure elements left over, the same cells would give 0.80 J/m², or less if those elements reacted in turn"]}, "run_times": ["structure search with the learned potential PET-MAD (109 atoms): 913 s on 16 vCPUs (AMD EPYC).", "r²SCAN relaxation in our DFT code (109 atoms): 81 s on 16 vCPUs (AMD EPYC).", "r²SCAN single point in our DFT code (109 atoms): 429 s on 16 vCPUs (Intel Xeon)."]}